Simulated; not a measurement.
{"formula": "V2GaC", "space_group": "P6_3/mmc", "property": "dilute substitutional solute", "of": {"solute": "Cu"}, "method": {"name": "r²SCAN supercell, relaxed in a fixed cell and corrected for its strain", "program": "dft", "known_error": "In pure non-magnetic metals, plain r²SCAN missed 22 measured heats of solution by 0.13 eV on average and up to 0.5, 32 changes of volume by 0.6 Å³ and up to 3.8, with transition metals' the worst, and 18 bindings with a vacancy by 0.07 eV and up to 0.2, and all three heats at saturation were 0.3 to 0.7 eV too high; no compound was checked."}, "notes": ["One atom of Cu took the place of one of Ga or V or C in a supercell of 96 atoms that repeats every 10.1 Å, and the atoms were relaxed in the fixed cell. Each of three unlike sites was calculated."], "values": {"replaces": "Ga", "heat_of_solution_from_its_element_eV": 0.24, "chemical_potential_of_the_replaced_atom_for_that_heat_from_its_element_eV": -0.66, "heat_of_solution_at_saturation_eV": 0.24, "change_of_volume_Å3_per_solute_atom": -1.3}, "structure": {"cell": {"a": 2.916, "c": 12.786}, "sites": [["V", "4f", "1/3", "2/3", 0.586], ["Ga", "2c", "1/3", "2/3", 0.25], ["C", "2a", 0, 0, 0]], "relaxed_in": "r²SCAN", "starting_structure": "a calculated one from the Materials Project"}, "ground_state": {"method": "r²SCAN", "program": "dft", "energy_above_hull_meV_per_atom": 0, "magnetic_order": "none"}, "notes_on_the_results": {"notes": ["Its heat of solution on Ga is 0.24 eV, counted from fcc Cu (space group Fm-3m). That is for the growth of the host that favours the solute most, with a chemical potential, counted from the element at 0 K, of −0.66 eV for Ga, in equilibrium with solid V₂C from the Materials Project. The heat would be 1.42 eV on V and 3.98 eV on C, in the growth that favours each. So those differences needn't be site preferences. The Cu prefers the site of Ga to that of V by 2.11 eV where the host is grown poorest in Ga, the site of Ga to that of V by 0.52 eV where it is poorest in V, and the site of Ga to that of V by 1.66 eV where it is poorest in C. None of the compounds of Cu that were calculated would form first in that growth, so the heat at saturation is the same. The higher the heat at saturation, the less dissolves.", "With the Cu on Ga, relaxing moves the nearest atoms: 6 V by 0.01 Å outwards; 6 Ga by 0.10 Å inwards. The Cu stays on the site, and as nearest neighbours has 6 V at 2.70 Å and 6 Ga at 2.81 Å. By the cell's stress and the host's bulk modulus, each atom of Cu would shrink the crystal by 1.3 Å³, or 11% of a mean atom's volume. The Cu has next to no moment.", "On V the Cu would change the volume by +0.2 Å³, and has 3 C at 2.12 Å. On C it would change the volume by +10.4 Å³, and has 6 V at 2.24 Å.", "No site between the atoms was calculated. Each cell was relaxed again after the Cu had been pushed 0.3 Å off its place, so that no symmetry could hold it. That gained no more than 0.02 eV. A lower form may still have been missed. Zero-point motion and the entropy of vibrations are left out."]}, "run_times": {"this_property": ["Choice of a supercell: 3 s on 16 vCPUs (AMD EPYC).", "r²SCAN single point (8 atoms, 2,160 k-points): 11 s on 4 vCPUs (Intel Xeon 6975P-C).", "r²SCAN single point, 2 runs (8 atoms, 2,160 k-points): 15 to 16 s each on 4 vCPUs (AMD EPYC).", "r²SCAN single point, 6 runs (96 atoms): from 60 s (3×3×3 k-mesh, spin-polarised) to 2.7 min (180 k-points) on 16 vCPUs (AMD EPYC), summing to 11 min.", "r²SCAN relaxation in a fixed cell, 9 runs (96 atoms, 3×3×3 k-mesh): from 43 s (4 steps) to 4.0 min (7 steps) on 16 vCPUs (AMD EPYC), summing to 17 min.", "Together these used 7.7 vCPU-hours.", "Its runs, timed or not, include those on the perfect crystal, but not any shared ones behind its elements' energies and its competing phases."]}}